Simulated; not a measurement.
{"formula": "RbKCd2P2", "space_group": "P-3m1", "property": "band gap", "method": {"name": "HSE06, without phonons or spin–orbit coupling, but for the values that name the coupling", "program": "dft", "known_error": "In our tests on 150 semiconductors to which it gave 1 to 4 eV, HSE06 missed the measured gap by 0.3 eV on average, and was up to about 1 eV too narrow in ionic ones."}, "structure": {"cell": {"a": 4.393, "c": 10.134}, "sites": [["Rb", "1a", 0, 0, 0], ["K", "1b", 0, 0, 0.5], ["Cd", "2d", "1/3", "2/3", 0.2606], ["P", "2d", "1/3", "2/3", 0.7409]], "relaxed_in": "r²SCAN+rVV10", "starting_structure": "a calculated one from the Alexandria database"}, "values": {"band_gap_eV": 1.06, "gap_type": "direct", "valence_top_at": "Γ", "conduction_bottom_at": "Γ", "least_direct_gap_eV": 1.06, "band_gap_with_spin_orbit_eV": 1.04}, "ground_state": {"method": "r²SCAN+rVV10", "program": "dft", "energy_above_hull_meV_per_atom": 13, "band_gap_eV": 0.71, "magnetic_order": "none"}, "notes_on_the_results": {"notes": ["The gap with spin–orbit coupling is HSE06's, less the 0.02 eV that the coupling takes from the gap in r²SCAN on this structure."]}, "run_times": {"this_property": ["HSE06 single point with band energies (6 atoms, 108 k-points, bands at 1 k-point): 13 s on 16 vCPUs (AMD EPYC).", "r²SCAN single point, 2 runs (6 atoms): 10 s (81 k-points) and 14 s (243 k-points) on 4 vCPUs (Intel Xeon).", "r²SCAN single point with band energies, 2 runs (6 atoms, 144 k-points): 10 s (bands at 3 k-points) and 23 s (bands at 112 k-points) on 4 vCPUs (Intel Xeon).", "r²SCAN+SOC single point with band energies (6 atoms, 108 k-points, with a search for the band edges over many further k-points): 6 s on 16 vCPUs (AMD EPYC).", "Together these used 8.9 vCPU-minutes.", "Of these, the runs added for a study of the band edges with spin–orbit coupling (methods run: r²SCAN, r²SCAN+SOC) used 5.4 vCPU-minutes.", "A calculation may also rest on runs that weren't added for it."]}}